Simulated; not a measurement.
{"formula": "Hf2ON2", "space_group": "P1", "property": "band gap", "method": {"name": "HSE06, without phonons or spin–orbit coupling, but for the values that name the coupling", "program": "dft", "known_error": "In our tests on 150 semiconductors to which it gave 1 to 4 eV, HSE06 missed the measured gap by 0.3 eV on average, and was up to about 1 eV too narrow in ionic ones."}, "notes": ["The change that spin–orbit coupling makes to the gap is from HSE06 made self-consistent with it.", "Coordinates of k are in the reciprocal axes of the conventional cell."], "caution": "The crystal's structure or ground state is in some doubt; see the notes after the results.", "structure": {"cell": {"a": 8.684, "b": 8.703, "c": 8.708, "alpha": 109.33, "beta": 109.51, "gamma": 109.39}, "sites": [["Hf", "1a", 0, 0, 0], ["Hf", "1a", 0.0101, 0.5, 0.5016], ["Hf", "1a", 0.036, 0.2511, 0.7815], ["Hf", "1a", 0.2265, 0.4716, 0.2614], ["Hf", "1a", 0.2621, 0.2144, 0.4668], ["Hf", "1a", 0.2725, 0.7152, 0.9689], ["Hf", "1a", 0.3003, 0.0375, 0.7523], ["Hf", "1a", 0.4831, 0.7432, 0.7117], ["Hf", "1a", 0.5101, 0.001, 0.4894], ["Hf", "1a", 0.5303, 0.5073, 0.0077], ["Hf", "1a", 0.5488, 0.2533, 0.2856], ["Hf", "1a", 0.7275, 0.9585, 0.2493], ["Hf", "1a", 0.7551, 0.7825, 0.5299], ["Hf", "1a", 0.7696, 0.2968, 0.0369], ["Hf", "1a", 0.7929, 0.5306, 0.7409], ["Hf", "1a", 0.9803, 0.7546, 0.2206], ["O", "1a", 0.0552, 0.9895, 0.766], ["O", "1a", 0.0639, 0.7807, 0.0134], ["O", "1a", 0.2375, 0.7772, 0.7392], ["O", "1a", 0.2675, 0.2704, 0.7287], ["O", "1a", 0.2849, 0.238, 0.2262], ["O", "1a", 0.2885, 0.5127, 0.0482], ["O", "1a", 0.5558, 0.0291, 0.7769], ["O", "1a", 0.7884, 0.2304, 0.2672], ["N", "1a", 0.0089, 0.4627, 0.7349], ["N", "1a", 0.024, 0.5448, 0.2754], ["N", "1a", 0.2409, 0.9575, 0.475], ["N", "1a", 0.2532, 0.4657, 0.5156], ["N", "1a", 0.4645, 0.9669, 0.2257], ["N", "1a", 0.4765, 0.727, 0.45], ["N", "1a", 0.5003, 0.2602, 0.0321], ["N", "1a", 0.5177, 0.7343, 0.9622], ["N", "1a", 0.5436, 0.2743, 0.5446], ["N", "1a", 0.7433, 0.4907, 0.9544], ["N", "1a", 0.7447, 0.7663, 0.7746], ["N", "1a", 0.7518, 0.7271, 0.2706], ["N", "1a", 0.7752, 0.5336, 0.4843], ["N", "1a", 0.7886, 0.047, 0.5361], ["N", "1a", 0.9653, 0.2254, 0.984], ["N", "1a", 0.9786, 0.0157, 0.2351]], "relaxed_in": "r²SCAN", "starting_structure": "a calculated one from the Materials Project"}, "values": {"band_gap_eV": 3.16, "gap_type": "direct", "valence_top_at": "Γ", "conduction_bottom_at": "Γ", "least_direct_gap_eV": 3.16, "band_gap_with_spin_orbit_eV": 3.15, "gap_type_with_spin_orbit": "indirect, but nearly direct", "least_direct_gap_with_spin_orbit_eV": 3.16}, "ground_state": {"method": "r²SCAN", "program": "dft", "energy_above_hull_meV_per_atom": 6, "band_gap_eV": 2.42, "band_gap_with_spin_orbit_eV": 2.41, "magnetic_order": "none"}, "notes_on_the_results": {"notes": ["The valence bands are as high at the zone-boundary point k = (−0.5, 0.5, 0.5), to within 0.01 eV.", "The remaining notes are on the crystal's structure and ground state.", "The crystal lies 6 meV per atom above another structure of this formula, one from the Materials Project in space group P1 too but with its atoms arranged differently."]}, "run_times": {"this_property": ["HSE06 single point with band energies (40 atoms, 3×3×3 k-mesh, bands at 9 k-points): 2.6 min on 32 vCPUs (Intel Xeon).", "HSE06 single point with band energies (40 atoms, 8 k-points, bands at 1 k-point): 65 s on 16 vCPUs (Intel Xeon).", "HSE06+SOC single point with band energies (40 atoms, 8 k-points, bands at 1 k-point): 6.0 min on 32 vCPUs (Intel Xeon).", "Together these used 4.9 vCPU-hours."]}}